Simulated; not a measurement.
{"formula": "Cs2LiNd(BO3)2", "space_group": "Pbcm", "property": "lattice thermal conductivity", "of": {"temperature_K": 600}, "method": {"name": "the phonons' Boltzmann equation with three-phonon, four-phonon and isotope scattering, and wave-like tunnelling between branches, on forces from r²SCAN", "program": "Our DFT code, phono3py 4.13 and FourPhonon 1.3, with our own scripts for the force constants", "known_error": "In our tests near 300 K, some in PBEsol, crystals that were too anharmonic for this method or had imaginary modes came out at 0.3 to 4 times the measured value."}, "notes": ["Wavevectors q are in the reciprocal axes of the conventional cell.", "Our tests of these vibrations against measurement had no crystal with a partly filled 4f shell in the core.", "The remaining notes are on the crystal's structure and ground state.", "Nd is calculated as trivalent, with its 4f electrons held in the core, so their moment and levels are left out. Its PAW file is pslibrary's, regenerated with an added f projector that was set by agreement with VASP.", "The gap in r²SCAN is usually too narrow, but the 4f levels that are left out, above all Pr's and Tb's, can really lie inside a wide gap, and make the real one narrower still."], "caution": "Some of these results are doubtful; see the notes after them.", "values": {"conductivity_W_per_m_K": null}, "structure": {"cell": {"a": 7.223, "b": 9.976, "c": 10.338}, "sites": [["Cs", "8e", 0.2243, 0.0771, 0.0531], ["Li", "4d", 0.0519, 0.3381, 0.25], ["Nd", "4d", 0.3585, 0.7254, 0.25], ["B", "4c", 0.8084, 0.25, 0], ["B", "4d", 0.343, 0.4316, 0.25], ["O", "4c", 0.6158, 0.25, 0], ["O", "4d", 0.1892, 0.5134, 0.25], ["O", "4d", 0.3201, 0.294, 0.25], ["O", "4d", 0.4834, 0.9883, 0.25], ["O", "8e", 0.1018, 0.7118, 0.6112]], "relaxed_in": "r²SCAN", "starting_structure": "a measured one from the Crystallography Open Database"}, "ground_state": {"method": "r²SCAN", "program": "our DFT code", "energy_above_hull_meV_per_atom": 0, "magnetic_order_without_4f_moments": "none"}, "notes_on_the_results": {"notes": ["The conductivity isn't settled, since the calculation gives its phonons a mean width of 11.6% of their frequencies, which is too wide for the method, whose limit is 8%. That width may be the method's error, since the crystal has stiff bonds, with phonons up to 1354 cm⁻¹, and where such bonds swing, as in a molecular ion, this method can overstate four-phonon scattering. Without four-phonon scattering, whose calculated rates are unsure once they are so high, the mean width would be 5.5%. The fitted force constants give no imaginary phonon.", "The solution itself came to 0.72 W/(m K), as a mean over directions. That and the figures below may be far off, and count as no values. In our tests, crystals that were too anharmonic mostly came out at 0.4 to 0.9 times their measured conductivities, but CuI at 4 times. The force constants were fitted to the forces in 36 randomly displaced supercells, with Born charges found by perturbation theory in our DFT code with r²SCAN.", "By direction, the solution came to 0.66 W/(m K) along a, 0.67 along b and 0.84 along c.", "The heat capacity is 2.34 MJ/(m³ K). In displacements as large as classical thermal motion's, the cubic forces are 22% of the harmonic ones. The strongest bonds set that figure, which says little of a loosely held atom. Over all the modes, most of which carry little heat, the phonons' widths are on average 11.6% of their frequencies, and would be 5.5% without four-phonon scattering. Four-phonon collisions make 26% of the scattering of those that carry the heat.", "Half of the heat is carried by phonons below 38 cm⁻¹, and nine tenths below 300, in a spectrum that reaches 1354 and whose widest gap runs from 937 to 1211. Half is carried by free paths of over 3.0 nm, in modes that hold 0.70% of the heat capacity. Half is carried by phonons that are faster than 1.7 km/s, and half by those that live longer than 1.9 ps. These medians follow whichever modes still carry the heat, so more scattering can raise them.", "By frequency, in steps of 50 cm⁻¹ from zero, the shares of the heat are 60, 18, 4, 2, 3, 3, 4 and 1%, with 5% above 400. By branch, counted from the lowest at each wavevector, the first 6 carry 22, 18, 4, 9, 1 and 1%, and the other 138 together 45%.", "These are the 8 modes with the largest shares of the heat on this mesh of 125 wavevectors, each with its number of equivalent wavevectors, its frequency, speed and lifetime, and their joint share: branch 2 at q = (0, 0, 1/5), ×2, 16 cm⁻¹, 2.4 km/s, 33 ps, 7.8%; branch 1 at q = (0, 1/5, 0), ×2, 13 cm⁻¹, 1.9 km/s, 32 ps, 5.2%; branch 1 at q = (0, 0, 1/5), ×2, 13 cm⁻¹, 2.0 km/s, 27 ps, 4.8%; branch 4 at q = (0, 1/5, 0), ×2, 30 cm⁻¹, 4.3 km/s, 4.6 ps, 3.9%; branch 1 at q = (0, 1/5, 1/5), ×4, 21 cm⁻¹, 2.0 km/s, 8.1 ps, 2.7%; branch 2 at q = (1/5, 1/5, 1/5), ×8, 30 cm⁻¹, 1.8 km/s, 3.8 ps, 2.2%; branch 4 at q = (1/5, 0, 0), ×2, 38 cm⁻¹, 3.4 km/s, 2.5 ps, 1.9%; branch 1 at q = (1/5, 0, 1/5), ×4, 25 cm⁻¹, 2.0 km/s, 4.7 ps, 1.9%. The modes nearest Γ also stand for the longer waves that the mesh misses, so their shares, and those of the lowest frequencies, depend on the mesh. The four-phonon rates are sampled at random, so the lifetime and share of a mode that is scattered mostly that way can be far off.", "It would be 18% higher without four-phonon scattering, 1% higher with one isotope of each element, and the same by relaxation times, which treat every collision as resisting the flow. Tunnelling between modes gives 57% of it, or 0.41 W/(m K), which is left out of the shares of the heat above. Our own correction for the longest sound waves, which phono3py's mesh samples poorly, gives 6% of the conductivity. In grains of 100 nm, whose walls scatter every phonon, it is 0.68 W/(m K), or 94% as much. That includes 0.41 W/(m K) of tunnelling, which was calculated again with the walls' scattering added to the modes' widths. Of the heat in those grains, tunnelling aside, half is carried below 44 cm⁻¹ and nine tenths below 314, and the lowest three branches carry 37%. With tunnelling, the conductivity within such a grain is 0.65 W/(m K) along a, 0.63 along b and 0.77 along c. Tunnelling isn't calculated again for the mean values without four-phonon scattering and with one isotope of each element, but is held at 0.41 W/(m K).", "By the fitted force constants, the lowest optical mode at Γ is 25 cm⁻¹, with 88% of its kinetic energy on Cs and 10% on O; and the lowest mode of the waves that double the cell, at q = (1/2, 0, 0), is 22 cm⁻¹, with 89% of its kinetic energy on Cs. Under 40 cm⁻¹ the fit can be off by tens of cm⁻¹, and can hide a weak instability. A mode can be low because its atoms are heavy, so these shares needn't show which atom is held most loosely.", "At 600 K its phonons are strongly damped. Heat then also shifts their frequencies, which is left out, and can change the value by a third or more. The widths and the four-phonon share may be too high, and the conductivity too low, since the crystal has stiff bonds, with phonons up to 1354 cm⁻¹, and where such bonds swing, as in a molecular ion, this method can overstate four-phonon scattering. The 4f levels of Nd, which scatter phonons and hold heat in a real crystal, are left out.", "A separate calculation of its harmonic spectrum, by frozen waves, found no imaginary mode at its own wavevectors."]}, "run_times": {"this_property": ["Drawing of randomly displaced supercells: 4 s on 4 vCPUs (AMD EPYC).", "Our DFT code, r²SCAN single point, 40 runs: from 12 s (144 atoms, 1 k-point) to 87 s (240 atoms, 4 k-points) on 16 vCPUs (AMD EPYC), summing to 19 min.", "Our DFT code, r²SCAN DFPT permittivity and Born charges with their ground state (48 atoms, 16 k-points): 6.9 min on 16 vCPUs (AMD EPYC).", "phono3py and FourPhonon, phonon Boltzmann transport with three-phonon scattering and randomly sampled four-phonon processes, after a fit of force constants to given forces (48 atoms, 125 three-phonon q-points): 7.5 min on 16 vCPUs (AMD EPYC).", "Together these used 9.0 vCPU-hours."]}}